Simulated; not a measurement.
{"formula": "AgAl6", "space_group": "R-3m", "property": "plasma frequency and Fermi velocity", "method": {"name": "r²SCAN", "program": "The DFT code and BoltzTraP2 26.3.1", "known_error": "In our tests on 28 metals, its plasma frequencies missed the measured ones by 13% in the median and were mostly too high, most of all in the magnets Fe and FeSn, at 1.7 and 2.6 times the measured."}, "notes": ["BoltzTraP2 interpolated the bands from 4296 irreducible k-points. The sums over the Fermi surface are at 300 K, without spin–orbit coupling. The plasma frequency is Drude's, unscreened. All electrons are taken to have one mean free path λ, which isn't calculated. Correlations that make electrons heavier are left out."], "values": {"plasma_frequency_eV": 8.5, "rms_fermi_velocity_1e5_m_per_s": 12.0, "resistivity_times_mean_free_path_1e-16_ohm_m2": 8.67, "lowest_plasma_frequency_eV": 7.88, "highest_plasma_frequency_eV": 8.79, "resistivity_times_mean_free_path_along_best_axis_1e-16_ohm_m2": 8.21, "resistivity_times_mean_free_path_along_worst_axis_1e-16_ohm_m2": 9.77}, "structure": {"cell": {"a": 2.862, "c": 47.739}, "sites": [["Ag", "3a", 0, 0, 0], ["Al", "6c", 0, 0, 0.1427], ["Al", "6c", 0, 0, 0.2857], ["Al", "6c", 0, 0, 0.4284]], "relaxed_in": "r²SCAN", "starting_structure": "a calculated one from the Alexandria database"}, "ground_state": {"method": "r²SCAN", "program": "dft", "energy_above_hull_meV_per_atom": 8, "magnetic_order": "none"}, "notes_on_the_results": {"notes": ["The plasma frequency is 8.79 eV in the ab plane and 7.88 along c, with a root mean square of 8.50.", "The resistivity times λ is 8.21 × 10⁻¹⁶ Ω m² in the ab plane and 9.77 along c, with a harmonic mean of 8.67."]}, "run_times": {"this_property": ["r²SCAN single point with band energies, 2 runs (7 atoms, 392 k-points): 7 s (bands at 70 k-points) and 10 s (bands at 228 k-points) on 4 vCPUs (AMD EPYC).", "r²SCAN single point with band energies, 8 runs (7 atoms, 392 k-points): from 5 s (bands at 320 k-points) to 14 s (bands at 2,148 k-points) on 16 vCPUs (AMD EPYC), summing to 68 s.", "BoltzTraP2, band interpolation and Boltzmann transport, 4 runs (7 atoms): from 13 s (7 bands, 228 irreducible k-points) to 22 s (6 bands, 1,500 irreducible k-points) on 4 vCPUs (AMD EPYC), summing to 62 s.", "BoltzTraP2, band interpolation and Boltzmann transport (7 atoms, 7 bands, 4,296 irreducible k-points): 72 s on 32 vCPUs (AMD EPYC).", "Together these used 62 vCPU-minutes."]}}